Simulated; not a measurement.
{"material": "amorphous La₂O₃", "nominal_atomic_percent": {"La": 40.0, "O": 60.0}, "how_its_cells_were_made": "The learned potential PET-MAD-S 1.6 cooled 6 melts of about 100 atoms (starting temperature 3900 to 4300 K) at 85 to 280 K/ps, with its pressure corrected to DFT's, to 45% of their starting temperature, and then to 300 K in a few ps. VASP, in r²SCAN+rVV10 without spin, then relaxed each glass's atoms and volume at 0 K. Springs kept the hot anions from pairing. So fast a quench leaves more disorder than a real glass has, and the composition may really crystallise or unmix.", "cell": "Number 2 of 6. One cell's values scatter about the glass's.", "atoms_in_the_cell": {"La": 40, "O": 60}, "structure": {"method": "A learned potential's quench, last relaxed in r²SCAN+rVV10 by our DFT code.", "cubic_cell_side_angstrom": 11.917, "positions_angstrom": {"La": [[7.01, 8.98, 9.08], [9.99, 10.3, 1.22], [2.06, 10.57, 3.23], [11.91, 4.27, 3.89], [2.55, 1.08, 9.54], [2.27, 3.78, 6.94], [9.1, 6.12, 6.37], [0.79, 9.56, 11.09], [10.57, 0.59, 4.09], [4.51, 2.47, 0.76], [0.77, 1.58, 1.14], [5.52, 6.3, 7.03], [7.02, 9.07, 0.82], [6.5, 11.91, 3.3], [2.32, 7.09, 5.06], [7.78, 3.22, 4.64], [8.05, 4.12, 9.4], [9.78, 7.09, 10.93], [1.09, 11.81, 6.68], [10.65, 9.66, 8.22], [8.89, 6.16, 2.77], [6.66, 8.46, 4.35], [3.35, 1.79, 4.22], [3.58, 4.96, 10.12], [6.78, 5.31, 0.27], [0.4, 6.42, 8.26], [5.5, 2.67, 7.44], [8.18, 0.21, 6.88], [10.31, 0.43, 10.28], [4.99, 5.16, 3.66], [10.65, 3.09, 7.49], [4.07, 11.0, 0.37], [4.81, 11.19, 6.51], [0.57, 7.02, 1.67], [8.89, 2.49, 1.13], [10.94, 8.84, 4.72], [3.95, 7.45, 1.08], [6.76, 0.56, 10.56], [11.9, 4.33, 11.16], [3.18, 8.81, 8.83]], "O": [[6.96, 10.46, 5.52], [7.95, 3.99, 7.07], [4.69, 4.3, 5.95], [10.67, 10.87, 6.13], [4.49, 4.96, 0.49], [1.37, 4.63, 9.29], [6.95, 2.92, 11.39], [0.08, 11.43, 8.94], [2.82, 6.47, 7.43], [0.27, 4.78, 1.55], [6.51, 6.99, 2.04], [2.9, 0.75, 1.81], [6.46, 1.42, 5.51], [3.54, 7.33, 10.7], [3.47, 1.44, 6.51], [1.11, 0.6, 4.34], [10.22, 5.17, 9.01], [3.63, 3.02, 8.76], [5.89, 0.5, 1.13], [2.07, 2.69, 11.45], [7.41, 7.42, 11.06], [9.16, 5.0, 11.84], [2.68, 10.65, 10.48], [11.91, 6.75, 3.88], [0.15, 6.79, 11.22], [0.04, 4.75, 6.45], [8.58, 10.76, 8.75], [7.66, 7.15, 7.83], [9.63, 4.72, 4.42], [4.45, 0.98, 10.81], [4.13, 11.38, 4.26], [9.67, 1.87, 5.81], [2.06, 9.06, 1.22], [4.6, 7.35, 4.96], [6.15, 0.46, 8.18], [5.99, 10.17, 10.93], [5.0, 2.91, 3.02], [11.02, 2.3, 2.63], [2.84, 6.52, 2.81], [6.92, 5.87, 4.92], [8.88, 7.72, 4.51], [10.25, 9.47, 10.78], [2.86, 10.84, 7.68], [10.78, 7.76, 6.88], [5.2, 8.81, 7.71], [8.42, 1.34, 3.18], [8.93, 1.93, 8.94], [1.48, 9.24, 5.0], [10.82, 2.32, 11.53], [7.58, 4.24, 2.3], [0.8, 8.61, 8.91], [10.04, 7.83, 1.33], [5.05, 9.43, 1.89], [11.85, 11.55, 0.22], [0.76, 2.02, 7.64], [11.42, 10.45, 3.02], [8.75, 0.17, 0.09], [7.99, 10.08, 2.66], [2.18, 3.86, 4.54], [5.76, 4.87, 9.07]]}}, "density": {"method": "The volume that VASP's r²SCAN+rVV10 gave after the learned potential's quench.", "known_error": "It was 4% from the measured density (root mean square) in 45 oxide glasses and dense films.", "g_per_cm3": 6.39}, "thermal_conductivity": {"method": "Calculated by the harmonic theory of Allen and Feldman, in r²SCAN+rVV10 without spin, by our plane-wave PAW DFT code. That relaxed the cell's atoms again at its volume, to 0.003 eV/Å, and found its force constants by perturbation theory, at 500 eV and Γ. They were interpolated to 4×4×4 wavevectors, with the long-ranged forces of the Born charges. A mode's diffusivity sums its couplings to the others by the heat flux, and we gave that sum's delta function a Gaussian's standard deviation of 0.75 meV, which is four spacings of the lower half of the modes. The modes have Bose–Einstein statistics, and the structure is frozen at every temperature. Anharmonicity, the long free paths of sound waves, any electrons' heat and a film's interfaces are left out.", "known_error": "It usually reads low, and it failed its check on films. For about 55 bulk oxide glasses at room temperature, it gave a median 0.8 of the measured value, and 0.65 to 1.1 for eight in ten. About a quarter of those were measured as diffusivities, which we multiplied by our own heat capacities. For 19 oxide and nitride films the median was 0.8 too, but that range was 0.5 to 1.6, and it predicted the changes between one laboratory's films no better than assuming none. In–Zn and In–Ga–Zn oxides read 0.45 to 0.75, and no oxide of Hf or Zr could be checked. Other temperatures are nearly unchecked, and the cold values can be much lower still, as Si₃N₄'s was at 100 K.", "cautions": ["Some of these results are doubtful; see the notes after them."], "at_300_k_w_per_m_k": 0.781, "along_x_y_and_z_at_300_k_w_per_m_k": [0.754, 0.789, 0.8], "by_temperature_w_per_m_k": {"100 K": 0.487, "150 K": 0.621, "200 K": 0.701, "250 K": 0.75, "300 K": 0.781, "400 K": 0.816, "500 K": 0.834, "600 K": 0.845}, "notes_on_the_results": {"cautions": ["In this cell, some interpolated modes away from Γ are imaginary, and are left out."]}}, "dielectric_response": {"method": "Perturbation theory in r²SCAN+rVV10 by our DFT code, on a shifted 2×2×2 mesh, with the ions' part from the harmonic modes at Γ. One soft mode can dominate that part in a cell.", "known_error": "These weren't themselves checked against measurements. In 356 oxide cells both constants were a median 2% above those of a method in VASP, whose static constant erred by about 25% against measured oxides. That one was 1.6 to 1.8 times too high for five of nine films with much La or Zr, and only 0.4 to 0.6 of the four highest measured constants, those of Nb₂O₅, SrTa₂O₆, LaLuO₃ and a bismuth borate.", "electronic_dielectric_constant": 4.46, "static_dielectric_constant": 33.3, "mean_born_charges_e": {"La": 4.07, "O": -2.71}}, "notes_on_the_results": {"remarks": ["2 of the 6 melts showed Bragg peaks at first, and ended amorphous only when cooled again, faster."]}, "run_times": ["r²SCAN+rVV10 relaxation, perturbation theory with a field and Allen–Feldman sums in our DFT code (100 atoms): 792 s on 16 vCPUs (AMD EPYC)."]}